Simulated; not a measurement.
{"formula": "MnRhZnGa", "space_group": "F-43m", "property": "relaxed structure and formation energy", "method": {"name": "r²SCAN", "program": "dft", "known_error": "On magnetic metals in our tests, it missed measured formation enthalpies by 0.08 eV per atom and volumes by 2% on average. Its competing phases and elements may have used any of our builds. Put on one zero, their energies agreed within 0.13 meV per atom in nine of ten, but about one magnetic run in fifty ended in another state."}, "notes": ["A learned potential took the relaxation's first steps, and DFT finished it. No distortion of lower symmetry was looked for, except any that an order of spins or orbitals brings, so the crystal may be unstable against one.", "In our tests the cohesive energies of 22 transition metals missed by 0.4 eV per atom on average, and a compound carries its elements' errors in proportion.", "The states at the Fermi level are averaged over about 0.1 eV.", "Our list of phases has no other structure of this formula, so none was compared.", "r²SCAN can give a metal moments that are too large, or that the real one lacks, and can choose the wrong order."], "caution": "Some of these results are doubtful; see the notes after them.", "values": {"formation_energy_eV_per_atom": -0.433, "energy_above_hull_meV_per_atom": 15, "cohesive_energy_eV_per_atom": 3.68, "band_gap_eV": 0.0, "states_at_fermi_level_per_eV_per_atom": 0.36, "unenhanced_sommerfeld_coefficient_mJ_per_K2_per_mol_of_atoms": 0.85, "density_g_per_cm3": 8.86, "volume_Å3_per_atom": 13.72, "magnetic_order": "ferromagnetic", "kind_of_order_is_decided_in_this_method": true, "net_moment_μB_per_formula_unit": 3.75, "dimensions_of_bonding": 3, "is_polar": false, "nearest_neighbours_Å": {"Mn–Ga": 2.61, "Mn–Zn": 2.61, "Rh–Zn": 2.61}, "neighbours": {"Mn": "4 Zn at 2.61 Å, 4 Ga at 2.61 Å and 6 Rh at 3.02 Å", "Rh": "4 Zn at 2.61 Å, 4 Ga at 2.61 Å and 6 Mn at 3.02 Å", "Zn": "4 Rh at 2.61 Å, 4 Mn at 2.61 Å and 6 Ga at 3.02 Å", "Ga": "4 Mn at 2.61 Å, 4 Rh at 2.61 Å and 6 Zn at 3.02 Å"}, "lowest_mixture_of_other_formulas": [{"formula": "MnRh4Ga3", "space_group": "R-3m", "share_of_atoms": 0.4, "formation_energy_eV_per_atom": -0.741, "structure_is_by_analogy": true}, {"formula": "Mn2ZnGa", "space_group": "P4/mmm", "share_of_atoms": 0.4, "formation_energy_eV_per_atom": -0.187, "structure_is_from": "Alexandria"}, {"formula": "RhZn3", "space_group": "I4/mmm", "share_of_atoms": 0.2, "formation_energy_eV_per_atom": -0.386, "structure_is_from": "Alexandria"}], "energy_above_that_mixture_meV_per_atom": 15}, "structure": {"cell": {"a": 6.033}, "sites": [["Mn", "4a", 0, 0, 0], ["Rh", "4b", 0.5, 0.5, 0.5], ["Zn", "4c", 0.25, 0.25, 0.25], ["Ga", "4d", 0.75, 0.75, 0.75]], "relaxed_in": "r²SCAN", "before_relaxation": {"source": "a calculated one from the Open Quantum Materials Database", "space_group": "F-43m", "cell": {"a": 6.056}, "sites": [["Mn", "4a", 0, 0, 0], ["Rh", "4b", 0.5, 0.5, 0.5], ["Zn", "4c", 0.25, 0.25, 0.25], ["Ga", "4d", 0.75, 0.75, 0.75]]}}, "notes_on_the_results": {"notes": ["The hull is built from a list of measured and predicted phases of these elements, in the same method. Most of those were relaxed by a learned potential and then loosely by DFT, which in a few left the potential's cell as it was. Where a further search of such a phase's structure and magnetic order ended lower and lowers the hull, that result counts.", "In a separate calculation of its elastic constants at 0 K, a strain lowered the structure's energy, so it came out mechanically unstable. These values are for it undistorted.", "The formation energy is relative to antiferromagnetic δ-Mn (lower in r²SCAN than its usual form), fcc Rh, hcp Zn and α-Ga."]}, "run_times": {"relaxation_and_ground_state": ["The learned potential PET-OMat, first guess at the structure, which DFT may not use (4 atoms): 10 s on 4 vCPUs (AMD EPYC).", "r²SCAN single point, 7 runs (spin-polarised): from 12 s (4 atoms, 6×6×6 k-mesh) to 42 s (8 atoms, 864 k-points) on 4 vCPUs, summing to 2.8 min.", "r²SCAN single point, 2 runs (16 atoms, 432 k-points, spin-polarised): 12 to 16 s each on 16 vCPUs (AMD EPYC).", "r²SCAN relaxation (4 atoms, 9×9×9 k-mesh, spin-polarised, 4 steps): 15 s on 4 vCPUs (AMD EPYC).", "r²SCAN relaxation, 4 runs (spin-polarised): from 19 s (4 atoms, 16×16×16 k-mesh, 4 steps) to 37 s (16 atoms, 200 k-points, 6 steps) on 16 vCPUs (Intel Xeon), summing to 1.9 min.", "r²SCAN single point with band energies (4 atoms, 16×16×16 k-mesh, bands at 145 k-points, spin-polarised): 20 s on 4 vCPUs (AMD EPYC).", "Together these used 52 vCPU-minutes."]}}